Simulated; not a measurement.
{"material": "Nb₃Pt on AlAs(110)", "family": "metallic compounds on III–V and II–VI semiconductors", "design": {"semiconductor": "AlAs", "face": "(110)", "contact": "Nb3Pt"}, "name": "Nb₃Pt on AlAs(110)", "semiconductor": "AlAs", "semiconductor_face": "(110)", "contact": "Nb3Pt", "contact_structure": "relaxed from COD 1538015", "contact_space_group": "Pm-3n", "spin": "none, so any magnetic order is left out", "terminating_element": null, "segregated_element": null, "method": "Periodic cells of alternating semiconductor and contact, each with two interfaces and its own orientation of the contact, which takes the strain. The learned potential PET-MAD chose each cell's endings and arrangement. Our DFT code then relaxed all but the semiconductor's middle in r²SCAN (PAW, 480 eV). A barrier joins r²SCAN's Fermi level to the bulk's HSE06 band edges through the electrostatic potential in that middle, with spin–orbit coupling in the valence edge. It and the interface energy are means of the cell's two interfaces. The interface energy is against the bulk semiconductor and the strained contact, whose strain energy is the learned potential's, at the chemical potentials given, which are in the middle of any range that is left free, and against the pure element for any added atoms. That with no reservoir has each cell at the potentials that favour it least, of those that the two crystals allow. A relaxation has settled once its forces are under 0.12 eV/Å and the next step promises under 0.03 eV, or once they are under 0.35 eV/Å and two steps have gained under 0.03 eV.", "check_against_measurements": {"summary": "This method failed its comparison with measurements on such contacts. Against 47 published barriers of cleanly laid contacts on III–V crystals, nearly all pure metals and two on an antimony-covered face, it was 0.30 eV off (root mean square), and 0.19 eV too low on average. The difference between two contacts on one crystal was 0.22 eV off, which is worse than the 0.17 eV of predicting none, though the difference between two semiconductors under one metal did beat that. These compounds, the ordered alloys and interface energies are unchecked. So these values are this method's, and aren't known to be a real contact's.", "properties": {}}, "notes": ["with one cell, the barrier is that of the arrangement found, and another search could give a different one", "arsenic's chemical potential is against its layers as r²SCAN relaxed them, which lie much further apart than in grey arsenic", "every interface is clean and at 0 K; the search lets the outer 3 to 4 Å of each crystal mix, which for a reactive metal can take up most or all of the contact, as that may be only 11 Å thick", "the search is short and can miss the lowest arrangement, and the barriers have no image lowering or band bending", "the k-mesh is shifted to leave out the zone's centre, so states at a band's very edge aren't sampled; a negative barrier means that the Fermi level lies in the band, and its size is rough", "VASP supplied the band edges' small steps from the k-mesh to the true extrema, and the spin–orbit shift"], "caution": "Some of these results are doubtful; see the notes after them.", "electron_barrier_eV": 0.57, "hole_barrier_eV": 1.42, "hse06_band_gap_eV": 1.99, "interface_energy_J_per_m2": 1.07, "interface_energy_with_no_reservoir_J_per_m2": 1.47, "values_are": "means over the cells", "cells_without_a_result": 0, "barrier_standard_error_eV": 0.15, "barrier_standard_error_is": "from the difference between a cell's two interfaces", "chemical_potentials_against_the_elements_eV": {"Al": -0.63, "As": -0.63, "Nb": -0.3, "Pt": -0.91}, "cells": [{"contact_face": "(110)", "contact_strains_percent": [-4.9, -4.9], "area_angstrom2": 68.4, "formula": "Al39As42Nb43Pt16", "electron_barrier_eV": 0.57, "hole_barrier_eV": 1.42, "interface_energy_J_per_m2": 1.07, "rough_electron_barriers_at_the_semiconductors_upper_and_lower_faces_from_the_field_in_its_middle_eV": [0.72, 0.42], "k_mesh": [4, 4, 1], "largest_force_eV_per_angstrom": 0.076, "relaxation_settled": true, "thickest_mixed_layer_angstrom": 1.5, "contact_atoms": 59, "contact_atoms_over_3.6_angstrom_from_the_semiconductors": 31, "structure_from_the_learned_potential": {"lattice_angstrom": [[4.014, 5.676, 0.0], [-8.028, 5.676, 0.0], [-0.455, 1.379, 40.842]], "species": ["Nb", "Nb", "Nb", "Nb", "Nb", "Nb", "Nb", "Nb", "Pt", "Pt", "Pt", "Pt", "Al", "Nb", "Nb", "Nb", "Al", "As", "Al", "As", "As", "As", "As", "Al", "As", "Al", "Al", "Al", "Al", "Al", "As", "As", "As", "Al", "As", "Al", "As", "Al", "As", "Al", "As", "Al", "As", "Al", "As", "Al", "As", "Al", "As", "Al", "As", "Al", "As", "Al", "As", "Al", "As", "Al", "As", "Al", "As", "Al", "As", "Al", "As", "Al", "As", "Al", "As", "Al", "As", "Al", "As", "Al", "As", "As", "As", "As", "Al", "Al", "Al", "As", "Al", "Al", "Al", "As", "As", "Al", "As", "Al", "As", "Al", "As", "As", "Pt", "As", "Nb", "Nb", "Nb", "Nb", "As", "Pt", "Pt", "Pt", "Nb", "Nb", "Nb", "Nb", "Nb", "Nb", "Nb", "Nb", "Nb", "Nb", "Nb", "Nb", "Pt", "Pt", "Pt", "Pt", "Nb", "Nb", "Nb", "Nb", "Nb", "Nb", "Nb", "Nb", "Nb", "Nb", "Nb", "Nb", "Pt", "Pt", "Pt", "Pt", "Nb", "Nb", "Nb", "Nb"], "cartesian_positions_angstrom": [[-3.574, 2.81, -15.748], [-5.581, 4.251, -15.702], [-1.587, 1.376, -15.695], [-7.599, 5.642, -15.581], [-2.06, 7.046, -14.969], [-1.05, 4.16, -14.792], [1.932, 4.283, -14.7], [-5.139, 7.069, -14.673], [-3.527, 4.948, -13.918], [0.412, 6.491, -13.864], [0.372, 1.969, -13.754], [-3.465, 9.204, -13.761], [-1.006, 8.59, -13.166], [-2.127, 2.759, -12.741], [2.868, 5.666, -12.568], [-5.992, 5.64, -12.435], [-3.27, 6.97, -12.427], [0.202, 4.409, -12.358], [-5.685, 8.45, -12.253], [-3.844, 4.238, -11.51], [-3.642, 9.606, -11.272], [1.987, 7.212, -10.284], [-1.984, 7.04, -10.162], [0.051, 5.661, -10.142], [-6.004, 7.209, -10.013], [4.003, 5.906, -9.868], [-4.017, 5.809, -9.661], [-2.04, 8.464, -8.085], [-1.965, 2.795, -8.081], [-6.017, 8.584, -7.966], [0.003, 4.281, -8.093], [-4.0, 9.962, -8.011], [-4.023, 4.146, -7.928], [-4.014, 5.676, -6.021], [-2.007, 7.095, -6.021], [-8.028, 5.676, -6.021], [-6.021, 7.095, -6.021], [0.0, 5.676, -6.021], [-2.007, 1.419, -6.021], [-2.007, 8.514, -4.014], [-4.014, 4.257, -4.014], [-6.021, 8.514, -4.014], [-4.014, 9.934, -4.014], [-2.007, 2.838, -4.014], [0.0, 4.257, -4.014], [-4.014, 5.676, -2.007], [-2.007, 7.095, -2.007], [0.0, 0.0, -2.007], [-6.021, 7.095, -2.007], [0.0, 5.676, -2.007], [-2.007, 1.419, -2.007], [-2.007, 8.514, 0.0], [-4.014, 4.257, 0.0], [-6.021, 8.514, 0.0], [-4.014, 9.934, 0.0], [-2.007, 2.838, 0.0], [0.0, 4.257, 0.0], [-4.014, 5.676, 2.007], [-2.007, 7.095, 2.007], [-8.028, 5.676, 2.007], [-6.021, 7.095, 2.007], [0.0, 5.676, 2.007], [-2.007, 1.419, 2.007], [-2.007, 8.514, 4.014], [-4.014, 4.257, 4.014], [2.007, 2.838, 4.014], [-4.014, 9.934, 4.014], [-2.007, 2.838, 4.014], [0.0, 4.257, 4.014], [-4.014, 5.676, 6.021], [-2.007, 7.095, 6.021], [-8.028, 5.676, 6.021], [-6.021, 7.095, 6.021], [0.0, 5.676, 6.021], [-2.007, 1.419, 6.021], [-4.011, 9.935, 8.04], [-4.018, 4.242, 8.046], [-0.005, 4.282, 8.077], [-6.024, 8.542, 7.957], [-2.001, 2.843, 8.018], [-2.016, 8.496, 8.046], [-6.005, 7.052, 9.885], [-4.029, 11.377, 10.031], [-3.986, 5.652, 10.053], [-0.003, 5.721, 10.106], [2.015, 7.129, 10.053], [-2.023, 7.116, 10.114], [1.926, 3.11, 11.578], [-4.037, 10.034, 12.12], [-1.937, 2.824, 12.106], [-4.009, 4.284, 12.151], [-2.034, 8.545, 12.146], [0.002, 4.456, 12.248], [-6.09, 7.111, 13.319], [1.943, 4.272, 14.06], [-2.012, 7.032, 14.194], [-3.512, 2.761, 14.404], [-0.462, 2.639, 14.425], [-4.474, 5.515, 14.476], [-3.653, 11.235, 14.49], [1.963, 6.414, 15.542], [-2.048, 9.225, 15.592], [-2.026, 4.795, 15.572], [-6.009, 7.641, 15.728], [0.473, 4.163, 16.432], [-0.485, 7.021, 16.49], [-3.504, 7.005, 16.514], [-4.597, 9.875, 16.57], [-0.042, 1.307, 17.397], [-2.01, 2.797, 17.398], [-4.035, 4.187, 17.404], [-6.058, 5.568, 17.447], [-5.548, 8.448, 18.435], [-1.521, 5.608, 18.374], [-2.538, 8.417, 18.388], [1.498, 5.622, 18.325], [-4.044, 6.3, 19.368], [-0.012, 3.475, 19.351], [-4.042, 10.565, 19.405], [-0.011, 7.734, 19.342], [-6.554, 7.017, 20.367], [-2.526, 4.179, 20.322], [-5.549, 4.167, 20.315], [-1.529, 1.339, 20.35], [-4.043, 8.429, 21.295], [-0.016, 5.6, 21.26], [-2.027, 7.015, 21.266], [1.986, 4.181, 21.308], [-7.552, 5.595, 22.267], [-3.54, 2.754, 22.202], [-4.54, 5.602, 22.217], [-0.519, 2.758, 22.242], [-2.031, 9.148, 23.158], [1.997, 6.31, 23.219], [-6.057, 7.739, 23.235], [-2.02, 4.874, 23.175], [-4.548, 9.877, 24.254], [-0.516, 6.984, 24.154], [-3.555, 6.994, 24.114], [0.484, 4.178, 24.236]]}, "structure_relaxed_in_r2scan": {"lattice_angstrom": [[4.014, 5.676, 0.0], [-8.028, 5.676, 0.0], [-0.465, 1.345, 40.853]], "species": ["Nb", "Nb", "Nb", "Nb", "Nb", "Nb", "Nb", "Nb", "Pt", "Pt", "Pt", "Pt", "Al", "Nb", "Nb", "Nb", "Al", "As", "Al", "As", "As", "As", "As", "Al", "As", "Al", "Al", "Al", "Al", "Al", "As", "As", "As", "Al", "As", "Al", "As", "Al", "As", "Al", "As", "Al", "As", "Al", "As", "Al", "As", "Al", "As", "Al", "As", "Al", "As", "Al", "As", "Al", "As", "Al", "As", "Al", "As", "Al", "As", "Al", "As", "Al", "As", "Al", "As", "Al", "As", "Al", "As", "Al", "As", "As", "As", "As", "Al", "Al", "Al", "As", "Al", "Al", "Al", "As", "As", "Al", "As", "Al", "As", "Al", "As", "As", "Pt", "As", "Nb", "Nb", "Nb", "Nb", "As", "Pt", "Pt", "Pt", "Nb", "Nb", "Nb", "Nb", "Nb", "Nb", "Nb", "Nb", "Nb", "Nb", "Nb", "Nb", "Pt", "Pt", "Pt", "Pt", "Nb", "Nb", "Nb", "Nb", "Nb", "Nb", "Nb", "Nb", "Nb", "Nb", "Nb", "Nb", "Pt", "Pt", "Pt", "Pt", "Nb", "Nb", "Nb", "Nb"], "cartesian_positions_angstrom": [[-3.551, 2.84, -15.768], [-5.581, 4.263, -15.705], [-1.559, 1.412, -15.663], [-7.586, 5.67, -15.552], [-2.055, 7.097, -14.991], [-1.054, 4.204, -14.79], [1.966, 4.3, -14.717], [-5.128, 7.063, -14.682], [-3.525, 4.966, -13.932], [0.418, 6.503, -13.879], [0.402, 2.029, -13.746], [-3.46, 9.229, -13.756], [-0.974, 8.574, -13.166], [-2.109, 2.788, -12.712], [2.878, 5.689, -12.583], [-5.984, 5.629, -12.466], [-3.246, 6.98, -12.428], [0.191, 4.426, -12.348], [-5.697, 8.458, -12.246], [-3.855, 4.212, -11.498], [-3.67, 9.596, -11.267], [1.972, 7.202, -10.247], [-1.991, 7.025, -10.146], [0.043, 5.647, -10.14], [-6.02, 7.193, -10.004], [3.985, 5.889, -9.854], [-4.034, 5.796, -9.684], [-2.042, 8.454, -8.099], [-1.979, 2.802, -8.085], [-6.037, 8.577, -7.98], [-0.008, 4.283, -8.075], [-4.007, 9.946, -7.997], [-4.036, 4.154, -7.922], [-4.014, 5.676, -6.021], [-2.007, 7.095, -6.021], [-8.028, 5.676, -6.021], [-6.021, 7.095, -6.021], [0.0, 5.676, -6.021], [-2.007, 1.419, -6.021], [-2.007, 8.514, -4.014], [-4.014, 4.257, -4.014], [-6.021, 8.514, -4.014], [-4.014, 9.934, -4.014], [-2.007, 2.838, -4.014], [0.0, 4.257, -4.014], [-4.014, 5.676, -2.007], [-2.007, 7.095, -2.007], [0.0, 0.0, -2.007], [-6.021, 7.095, -2.007], [0.0, 5.676, -2.007], [-2.007, 1.419, -2.007], [-2.007, 8.514, 0.0], [-4.014, 4.257, 0.0], [-6.021, 8.514, 0.0], [-4.014, 9.934, 0.0], [-2.007, 2.838, 0.0], [0.0, 4.257, 0.0], [-4.014, 5.676, 2.007], [-2.007, 7.095, 2.007], [-8.028, 5.676, 2.007], [-6.021, 7.095, 2.007], [0.0, 5.676, 2.007], [-2.007, 1.419, 2.007], [-2.007, 8.514, 4.014], [-4.014, 4.257, 4.014], [2.007, 2.838, 4.014], [-4.014, 9.934, 4.014], [-2.007, 2.838, 4.014], [0.0, 4.257, 4.014], [-4.014, 5.676, 6.021], [-2.007, 7.095, 6.021], [-8.028, 5.676, 6.021], [-6.021, 7.095, 6.021], [0.0, 5.676, 6.021], [-2.007, 1.419, 6.021], [-4.007, 9.95, 8.036], [-4.021, 4.247, 8.039], [-0.005, 4.29, 8.061], [-6.02, 8.558, 7.959], [-2.004, 2.848, 8.027], [-2.019, 8.498, 8.056], [-5.996, 7.085, 9.887], [-4.012, 11.398, 10.039], [-3.996, 5.646, 10.064], [-0.002, 5.716, 10.097], [2.013, 7.126, 10.043], [-2.027, 7.1, 10.094], [1.922, 3.114, 11.623], [-4.025, 10.043, 12.092], [-1.943, 2.884, 12.039], [-4.051, 4.253, 12.129], [-2.063, 8.509, 12.145], [-0.001, 4.5, 12.239], [-6.065, 7.087, 13.301], [1.969, 4.263, 14.023], [-2.008, 7.068, 14.198], [-3.431, 2.774, 14.437], [-0.436, 2.664, 14.364], [-4.499, 5.5, 14.512], [-3.64, 11.231, 14.483], [1.963, 6.39, 15.492], [-2.047, 9.233, 15.636], [-2.013, 4.792, 15.604], [-6.01, 7.666, 15.737], [0.456, 4.145, 16.418], [-0.452, 7.026, 16.481], [-3.511, 7.001, 16.495], [-4.586, 9.892, 16.548], [-0.043, 1.266, 17.384], [-2.049, 2.754, 17.382], [-4.006, 4.219, 17.42], [-6.033, 5.576, 17.481], [-5.538, 8.449, 18.457], [-1.505, 5.588, 18.413], [-2.52, 8.408, 18.394], [1.527, 5.642, 18.281], [-4.031, 6.309, 19.366], [-0.009, 3.473, 19.337], [-4.034, 10.542, 19.408], [-0.016, 7.707, 19.359], [-6.552, 7.015, 20.362], [-2.522, 4.17, 20.322], [-5.524, 4.163, 20.298], [-1.51, 1.328, 20.333], [-4.045, 8.421, 21.295], [-0.005, 5.589, 21.273], [-2.026, 7.004, 21.273], [1.984, 4.169, 21.303], [-7.543, 5.595, 22.299], [-3.516, 2.748, 22.236], [-4.553, 5.597, 22.221], [-0.515, 2.756, 22.262], [-2.031, 9.121, 23.148], [1.997, 6.294, 23.224], [-6.043, 7.735, 23.264], [-2.012, 4.886, 23.189], [-4.53, 9.869, 24.25], [-0.5, 7.002, 24.16], [-3.541, 6.988, 24.093], [0.471, 4.161, 24.23]]}}], "notes_on_the_results": {"notes": ["in cell 1 the two interfaces together are rich in the semiconductor's anions, as the search could choose among a face's endings and add atoms; a real contact with fewer to draw on could have another barrier", "the search could add or remove atoms at the chemical potentials given, as if from a reservoir, and the interface energy includes what that gained; had the two crystals been their only source, with pure elements left over, the same cells would give 1.47 J/m², or less if those elements reacted in turn"]}, "run_times": ["structure search with the learned potential PET-MAD (140 atoms): 923 s on 16 vCPUs (AMD EPYC).", "r²SCAN relaxation in our DFT code (140 atoms): 153 s on 16 vCPUs (AMD EPYC).", "r²SCAN single point in our DFT code (140 atoms): 878 s on 16 vCPUs (AMD EPYC)."]}